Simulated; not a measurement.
{"formula": "Rb3Ag2CrCl9", "space_group": "P-3m1", "property": "magnetic ground state among collinear orders", "method": {"name": "r²SCAN+U+rVV10 (U = 1 eV on Cr)", "program": "dft", "known_error": "On oxides and halides with a U in our tests, it told rightly whether a magnet has a net moment or is an antiferromagnet in 158 of 184, missed measured ordered moments by 0.3 μB on average, and gave an order to 10 of 11 that really have none. Its competing phases and elements may have used any of our builds. Put on one zero, their energies agreed within 0.13 meV per atom in nine of ten, but about one magnetic run in fifty ended in another state."}, "notes": ["The moments are spins alone, and a site's is that within a sphere whose radius is about 0.4 of its atom's shortest bond.", "A label such as Cl1 counts that element's sites, in the structure's order."], "caution": "Some of these results are doubtful; see the notes after them.", "structure": {"cell": {"a": 7.102, "c": 8.747}, "sites": [["Rb", "1a", 0, 0, 0], ["Rb", "2d", "1/3", "2/3", 0.3265], ["Ag", "2d", "1/3", "2/3", 0.8313], ["Cr", "1b", 0, 0, 0.5], ["Cl", "3e", 0.5, 0, 0], ["Cl", "6i", 0.1575, 0.8425, 0.6553]], "relaxed_in": "r²SCAN+U+rVV10 (U = 1 eV on Cr)", "starting_structure": "a calculated one from the Alexandria database"}, "values": {"magnetic_order": "ferromagnetic", "kind_of_order_is_decided_in_this_method": true, "net_moment_μB_per_formula_unit": 4.0, "magnetisation_T": 0.12, "site_moments_μB": {"Ag": 0.19, "Cr": 2.82, "Cl1": 0.12}, "spin_polarisation_at_fermi_level_percent": -94, "whole_band_gap_of_the_insulating_spin_eV": 1.34, "list_of_orders": [{"order": "parallel spins", "energy_meV_per_magnetic_atom": 0}, {"order": "spins opposed in 2/3 of the Cr–Cr pairs at 7.10 Å and all at 8.75 Å", "energy_meV_per_magnetic_atom": 44}, {"order": "spins opposed in 2/3 of the Cr–Cr pairs at 7.10 Å and none at 8.75 Å", "energy_meV_per_magnetic_atom": 52}, {"order": "parallel spins with the moments on Ag reversed", "energy_meV_per_magnetic_atom": 53}]}, "ground_state": {"method": "r²SCAN+U+rVV10", "program": "dft", "energy_above_hull_meV_per_atom": 14}, "notes_on_the_results": {"notes": ["By their coarse meshes of k-points, the list's energies can be several meV off.", "The polarisation is averaged over about 0.1 eV, and is negative since it favours the minority spin.", "The pairs that Cl bridges at over 140° are Ag–Cl–Cr at 5.02 Å (180°); and Ag–Cl–Ag at 5.05 Å (180°).", "This is the lowest state found from 12 collinear starts. The list's distances and energies, per Cr, are from rougher runs with fewer k-points, on the structure relaxed from parallel spins. With the full k-points, and relaxed only where that promised a gain, the best other state lies 42 meV per Cr higher. The list leaves out further states, from +57 up.", "The Cr ions lie on a symmetry axis and, by a rough count from the net moment, may have their d level partly filled. Uniform strains that split it led to no clearly lower state, but no run started from a Jahn–Teller distortion that alternates from ion to ion. So r²SCAN+U+rVV10 could have missed a gap that needs such a distortion, or an order of the orbitals or charges.", "The electrons with a U may settle in several states, and this is the lowest that a search found in this cell.", "The ground state's Fermi level lies about 0.2 eV below a gap of about 1.0 eV, with 1 hole between them for every 15 atoms. It is a half-metal, with its gap in the majority spin. The polarisation's average reaches an edge of that gap, so the polarisation isn't a half-metal's 100% in the other spin, and the crystal may only be near one.", "The crystal comes out as a metal with its U, which suits insulators: a U favours moments, and an order of charges or orbitals that would open a gap can be missed."]}}